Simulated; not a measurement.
{"title": "Surface group's replacement, on hydroxylated bixbyite In₂O₃(111), with 3.4 bridging OH per nm²: aniline replaces a surface OH with NHPh, releasing H₂O", "sort": "surface group's replacement", "process": "Steps of this sort occur in a surface's treatment before or during atomic layer deposition. These molecules and this surface are one of many combinations that were calculated for comparison, and need not be a working process.", "equation": "OH* + aniline → NHPh* + H₂O", "notation": "A star marks what is bound to the surface.", "surface": "hydroxylated bixbyite In₂O₃(111), with 3.4 bridging OH per nm²", "molecules": ["aniline", "H₂O, water"], "series": [{"series": "on several surfaces: aniline replaces a surface OH with NHPh, releasing H₂O", "what_changes": "the surface", "here": "hydroxylated bixbyite In₂O₃(111), with 3.4 bridging OH per nm²"}, {"series": "on hydroxylated bixbyite In₂O₃(111), with 3.4 bridging OH per nm²: HY replaces a surface OH with Y, releasing H₂O", "what_changes": "the molecule HY", "here": "aniline"}], "method": {"slab": "The slab was cut from the bulk crystal, with 3 trilayers, of which the lowest is held. Water was split on it, at places that were sought with the learned potential PET-MAD and ranked in r²SCAN+rVV10. Its back has the same ending, which is held too. The cell has r²SCAN+rVV10's own lattice constants. For this record DFT relaxed all but the 49 held atoms of the slab's 138 (In₄₈H₁₂O₇₈), in a periodic cell of 14.32 by 14.32 Å at 120° (1.78 nm²) that is 27.5 Å high.", "dft": "Plane-wave PAW DFT in our DFT code, with a cutoff of 540 eV (around which the plane waves fade out), the Γ point alone, Gaussian smearing of 0.01 eV and a dipole correction. Each gas is one molecule in a box, at the same cutoff. Structures were converged on r²SCAN+rVV10's own forces, to 0.03 eV/Å unless a doubt says otherwise, by our optimiser, in which a learned potential only chooses the next point. Each energy is then a single point with a search for lower electronic states, magnetic ones included. The values in HSE06-D3(BJ), rev-vdW-DF2 and RPBE are such single points on r²SCAN+rVV10's structures, and not those methods' own minima or saddles. RPBE has no dispersion term, so can put a state that dispersion binds, as it does a large adsorbed molecule, far too high.", "search": "Paths were searched with the potential PET-MAD (PET-MAD-S 1.6, learned from r²SCAN without spin), with D3(BJ) added. From 4 choices of reacting atoms it relaxed 224 poses with the bonds half made, tried to climb from 32 of them to saddles, and drove the bonds from 20 other starts, and found 24 paths, repeats included. The choices were of these sorts: in place of an OH bonded to two In, with the molecule's hydrogen going straight to the OH; in place of an OH bonded to two In, with the molecule's proton passed on by an OH bonded to three In. A second learned potential made 165 further searches for saddles and relaxed 200 poses of the adsorbed gas. The path that is given began as the second potential's proposal. 6 of the lowest paths were then tried in DFT. The record gives one that runs downhill from the gas if there is one, and otherwise the lowest, preferring those without side reactions. Each saddle has a negative curvature in DFT, and was followed down on both sides. A lower path, or another reaction altogether, may exist. Any barrier between the gas and the path's start wasn't searched for in DFT.", "zero_point_terms": "They are harmonic, from the vibrations of 18 atoms at and around the reacting bonds, with all the others held. Each is for r²SCAN+rVV10's own states, and needn't suit a method whose value is between others. None is given for a value whose free molecule isn't wholly among those atoms.", "warnings": "The optimiser's points go through the program's interface for dynamics, which can warn of a trajectory's energy whenever the search jumps to an unrelated structure. A real change of electronic state at a given structure shows against its single point, and is then listed as a doubt."}, "known_errors": ["This sort of step hasn't been checked against measurements. Where 17 of our saddles' energies from the gas were set against experiments, mostly for small molecules on silicon and metals, r²SCAN+rVV10 was off by 0.38 eV on average (70% of their mean size), and too low in 16. On the same structures the error was 0.30 eV (55%) in rev-vdW-DF2, 0.28 eV (51%) in RPBE.", "In 97 random steps of this kind, searched with one potential, a second search with twice the tries found a path more than 0.1 eV lower, or one with no barrier, in 16, where barriers averaged 0.9 eV. Three slower ones hadn't ended, and neither search can find a mechanism that wasn't among its routes.", "On our structures, mostly of non-metals, VASP's single points repeated 133 of r²SCAN+rVV10's barriers to 0.008 eV on average (1% of their mean size), and 159 reaction energies to 0.012 eV (1%). A finer k-mesh moved such values by under 0.01 eV on average (under 1%), and by 0.17 eV at most.", "Energies are electronic ones, extrapolated to no smearing, with no zero-point, thermal or entropy terms and no spin–orbit coupling. They hold for this slab and coverage, and the slab's size wasn't varied for this case."], "doubts": ["Some of these results are doubtful; see the notes after them."], "reacting_bonds": {"site_and_mechanism": "in place of an OH bonded to two In, with the molecule's hydrogen going straight to the OH", "bonds_to_form": ["H146–O130", "In115–N139"], "bonds_to_break": ["N139–H146"], "bonds_free_to_break_or_stay": ["In109–O130", "In115–O130"]}, "outcome": "One saddle was found on the path. The path's largest rise is from the adsorbed complex to the products apart.", "values": [{"quantity": "barrier"}, {"quantity": "saddle's energy from the gas"}, {"quantity": "reverse barrier"}, {"quantity": "largest rise"}, {"quantity": "adsorption energy", "definition": "The energy of the adsorbed complex less that of the reactants apart. It's negative where the gas binds. The value includes a change of the surface's own, in which In109–O130 parted. Only places near the reacting sites were searched.", "eV": {"r²SCAN+rVV10": -1.66, "HSE06-D3(BJ)": -1.78, "rev-vdW-DF2": -1.3, "RPBE": 0.22}, "agreement": "The slab's 3 methods with dispersion agree on the sign, and span 0.48 eV, or 29% of r²SCAN+rVV10's value. RPBE, without dispersion, has the opposite sign to r²SCAN+rVV10."}, {"quantity": "reaction energy"}, {"quantity": "reaction energy to the lowest product found"}, {"quantity": "reaction energy before anything leaves"}, {"quantity": "desorption energy of what leaves"}], "states": {"about": "All of these are r²SCAN+rVV10's, unless a key names another method. An atom's number is its place in the cell, and a bonded neighbour is any atom within about 1.3 times the sum of the covalent radii, which at a saddle can be a mere contact. Energies count from the surface before the step, with any arriving gas far away. An imaginary wavenumber is from DFT's curvature along a direction that the optimiser's model gave, so its size is a lower limit. Stiff vibrations are the harmonic ones above 1300 cm⁻¹, of the atoms around the reacting bonds alone. A slab's gap and edges are those of the whole thin slab at its k-points, surface states and underside included, so they aren't the material's own. Where a molecule has no bound empty level, its LUMO is a state of its box. The dipole is the whole cell's, and is positive where its positive end is on top.", "in_order": [{"state": "the surface before the step", "is": "a minimum", "lengths_Å": {"In109–O130": 2.29, "In115–O130": 2.25}, "stiff_vibrations_per_cm": [3812, 3833], "bonded_neighbours_Å": {"In109": "O118 2.16, O95 2.17, O122 2.21, O84 2.24, O99 2.27, O130 2.29", "In115": "O95 2.09, O96 2.15, O124 2.17, O130 2.25, O92 2.28, O128 2.31", "O130": "H138 0.96, In115 2.25, In109 2.29"}, "bader_charges_e": {"In109": 1.97, "In115": 1.97, "O130": -1.25}, "gap_eV": {"r²SCAN+rVV10": 1.77, "HSE06-D3(BJ)": 2.74}, "band_edges_from_the_vacuum_eV": {"r²SCAN+rVV10": {"highest_filled": -5.77, "lowest_empty": -4.0}, "HSE06-D3(BJ)": {"highest_filled": -6.43, "lowest_empty": -3.69}}, "dipole_e_Å": 0.02}, {"state": "the arriving gas", "is": "a molecule of C₆H₇N", "lengths_Å": {"N139–H146": 1.01}, "stiff_vibrations_per_cm": [1363, 1373, 1653, 3561, 3661], "bonded_neighbours_Å": {"N139": "H147 1.01, H146 1.01, C140 1.39", "H146": "N139 1.01"}, "bader_charges_e": {"N139": -1.15, "H146": 0.39}, "homo_lumo_gap_eV": {"r²SCAN+rVV10": 4.29, "HSE06-D3(BJ)": 5.05}}, {"state": "the adsorbed complex", "is": "a minimum off the path, the lowest that was found with the gas whole, which may lie at another site", "energy_eV": -1.66, "lengths_Å": {"N139–H146": 1.05, "N139–In109": 2.4, "C145–In104": 2.85}, "stiff_vibrations_per_cm": [1312, 1401, 1671, 2859, 3530, 3696, 3782], "bonded_neighbours_Å": {"In104": "O99 2.10, O119 2.11, O101 2.19, O80 2.20, O96 2.22", "In109": "O118 2.11, O95 2.14, O84 2.18, O122 2.20, O99 2.30, N139 2.40", "N139": "H147 1.01, H146 1.05, C140 1.41, In109 2.40", "C145": "H152 1.09, C144 1.39, C140 1.40", "H146": "N139 1.05"}, "bader_charges_e": {"In104": 1.89, "In109": 1.93, "N139": -1.22, "C145": -0.09, "H146": 0.51, "sum over the atoms from the gas": 0.12}, "gap_eV": {"r²SCAN+rVV10": 1.8, "HSE06-D3(BJ)": 2.63}, "dipole_e_Å": -0.01, "other_bonds_since_the_reactants": "In109–N139 formed"}, {"state": "the path's start", "is": "a minimum", "energy_eV": -0.87, "lengths_Å": {"H146–O130": 1.45, "In115–N139": 2.3, "N139–H146": 1.11, "In109–O130": 2.11, "In115–O130": 3.71}}, {"state": "the saddle", "is": "a saddle", "energy_eV": -0.85, "lengths_Å": {"H146–O130": 1.22, "In115–N139": 2.25, "N139–H146": 1.27, "In109–O130": 2.16, "In115–O130": 3.7}, "angles_deg": {"N139–H146–O130": 168, "In109–O130–H146": 114, "In115–O130–H146": 39, "H146–N139–In115": 105, "O130–In115–N139": 41}, "imaginary_wavenumber_per_cm": 463, "stiff_vibrations_per_cm": [1342, 1441, 1723, 3446, 3712, 3801], "bonded_neighbours_Å": {"In109": "O118 2.12, O130 2.16, O95 2.16, O84 2.22, O122 2.23, O99 2.32", "In115": "O95 2.11, O96 2.16, O124 2.18, O92 2.20, O128 2.43, N139 2.25", "O130": "H138 0.96, H146 1.22, In109 2.16", "N139": "H147 1.02, H146 1.27, C140 1.41, In115 2.25", "H146": "O130 1.22, N139 1.27"}, "bader_charges_e": {"In109": 1.97, "In115": 1.92, "O130": -1.22, "N139": -1.23, "H146": 0.58}, "gap_eV": {"r²SCAN+rVV10": 1.38, "HSE06-D3(BJ)": 2.13}, "dipole_e_Å": -0.15}, {"state": "the path's end", "is": "a minimum", "energy_eV": -0.88, "lengths_Å": {"H146–O130": 1.05, "In115–N139": 2.22, "N139–H146": 1.53, "In109–O130": 2.22, "In115–O130": 3.76}, "stiff_vibrations_per_cm": [1415, 1680, 2147, 3433, 3681, 3745], "bonded_neighbours_Å": {"In109": "O118 2.11, O95 2.15, O84 2.20, O130 2.22, O122 2.24, O99 2.30", "In115": "O95 2.12, O96 2.17, O124 2.19, O92 2.21, O128 2.45, N139 2.22", "O130": "H138 0.97, H146 1.05, In109 2.22", "N139": "H147 1.02, C140 1.40, In115 2.22", "H146": "O130 1.05"}, "bader_charges_e": {"In109": 1.97, "In115": 1.92, "O130": -1.22, "N139": -1.23, "H146": 0.62}, "gap_eV": {"r²SCAN+rVV10": 1.02, "HSE06-D3(BJ)": 1.74}, "dipole_e_Å": -0.27}, {"state": "the surface after the step", "is": "a minimum", "lengths_Å": {"In115–N139": 2.16}, "stiff_vibrations_per_cm": [1318, 1389, 3450, 3681], "bonded_neighbours_Å": {"In109": "O118 2.10, O95 2.11, O84 2.15, O122 2.17, O99 2.28", "In115": "O95 2.12, O96 2.18, O124 2.19, O92 2.23, O128 2.44, N139 2.16", "N139": "H147 1.02, C140 1.39, In115 2.16"}, "bader_charges_e": {"In109": 1.91, "In115": 1.92, "N139": -1.23}, "gap_eV": {"r²SCAN+rVV10": 0.31, "HSE06-D3(BJ)": 0.99}, "band_edges_from_the_vacuum_eV": {"r²SCAN+rVV10": {"highest_filled": -4.84, "lowest_empty": -4.53}, "HSE06-D3(BJ)": {"highest_filled": -5.24, "lowest_empty": -4.25}}, "dipole_e_Å": -0.54}, {"state": "the leaving gas", "is": "a molecule of H₂O", "lengths_Å": {"H146–O130": 0.96}, "stiff_vibrations_per_cm": [1642, 3811, 3913], "bonded_neighbours_Å": {"O130": "H138 0.96, H146 0.96", "H146": "O130 0.96"}, "bader_charges_e": {"O130": -1.13, "H146": 0.57}, "homo_lumo_gap_eV": {"r²SCAN+rVV10": 7.22, "HSE06-D3(BJ)": 7.97}}]}, "structures": {"about": "Positions in Å of the reacting groups and the atoms that hold them, with the vacuum along +z. The slab is periodic in its plane, so two bonded atoms may be printed a cell apart. The minima and saddles are r²SCAN+rVV10's.", "the path's start": "O84 6.87 0.07 12.17; O92 12.68 0.95 13.29; O95 9.09 0.76 13.65; O96 10.77 -1.73 13.52; O99 7.52 -2.19 13.84; In109 7.17 0.05 14.38; In115 10.96 0.21 14.43; O118 5.26 -0.82 14.75; O122 6.99 2.23 14.86; O124 10.91 2.32 14.97; O128 12.83 -1.04 15.31; O130 7.83 -0.21 16.37; H138 7.34 0.42 16.90; N139 10.33 -0.52 16.52; C140 11.17 -0.12 17.58; C141 11.33 1.24 17.87; C142 12.23 1.63 18.85; C143 12.99 0.70 19.55; C144 12.82 -0.65 19.27; C145 11.92 -1.06 18.30; H146 9.26 -0.26 16.59; H147 10.35 -1.54 16.45; H148 10.79 1.97 17.29; H149 12.35 2.69 19.07; H150 13.69 1.01 20.31; H151 13.39 -1.40 19.82; H152 11.78 -2.12 18.09", "the saddle": "O84 6.86 0.06 12.16; O92 12.67 0.95 13.30; O95 9.08 0.76 13.65; O96 10.77 -1.73 13.51; O99 7.53 -2.18 13.87; In109 7.16 0.06 14.35; In115 10.95 0.21 14.45; O118 5.27 -0.81 14.75; O122 6.99 2.22 14.88; O124 10.90 2.33 14.96; O128 12.83 -1.05 15.32; O130 7.83 -0.17 16.40; H138 7.48 0.61 16.85; N139 10.27 -0.53 16.47; C140 11.10 -0.17 17.55; C141 11.32 1.18 17.85; C142 12.20 1.54 18.86; C143 12.88 0.57 19.59; C144 12.66 -0.77 19.31; C145 11.77 -1.14 18.30; H146 9.03 -0.25 16.52; H147 10.28 -1.54 16.39; H148 10.84 1.94 17.25; H149 12.36 2.59 19.08; H150 13.57 0.85 20.38; H151 13.17 -1.55 19.87; H152 11.60 -2.19 18.08", "the path's end": "O84 6.86 0.06 12.14; O92 12.66 0.94 13.30; O95 9.07 0.76 13.65; O96 10.76 -1.72 13.51; O99 7.53 -2.17 13.89; In109 7.15 0.05 14.32; In115 10.94 0.21 14.48; O118 5.27 -0.81 14.75; O122 6.99 2.21 14.90; O124 10.89 2.35 14.94; O128 12.85 -1.07 15.31; O130 7.75 -0.05 16.46; H138 7.47 0.84 16.73; N139 10.28 -0.45 16.49; C140 11.18 -0.14 17.51; C141 11.55 1.19 17.77; C142 12.51 1.49 18.72; C143 13.14 0.48 19.45; C144 12.77 -0.84 19.22; C145 11.81 -1.15 18.27; H146 8.79 -0.11 16.57; H147 10.21 -1.46 16.43; H148 11.09 1.98 17.18; H149 12.77 2.53 18.90; H150 13.89 0.73 20.19; H151 13.24 -1.64 19.79; H152 11.53 -2.19 18.10"}, "notes_on_the_results": {"doubts": ["The old group bridged, but at the path's end N139 has no bond to In109. ", "The path's start lies 0.79 eV above the adsorbed complex. No path up to it was converged, so a higher saddle may lie there. Or a much easier way may start from that complex.", "This path's product lies 0.7 eV above the lowest that was found in r²SCAN+rVV10, so the rise to it is this path's alone, and the step's may be far lower."]}, "run_times": ["search for the step's paths with the learned potential PET-MAD and D3(BJ) (152 atoms): 7,511 s on 16 vCPUs (AMD EPYC).", "first guesses at the step's saddles with the learned potential PET-MAD and D3(BJ) (152 atoms): 663 s on 16 vCPUs (AMD EPYC).", "searches for saddles and their ends with a learned potential, and not DFT, 3 runs (152 atoms): 41 to 715 s each on one shared H100.", "turning groups about their bonds, with no energies: 2 s on 4 vCPUs (AMD EPYC).", "relaxations with a learned potential, and not DFT, 2 runs (149 to 152 atoms): 40 to 55 s each on one shared H100.", "checks of the proposed structures with the learned potential PET-MAD and D3(BJ), 2 runs (152 atoms): 45 to 543 s each on 8 vCPUs (AMD EPYC).", "r²SCAN+rVV10 relaxation in our DFT code, with the learned potential PET-MAD choosing the steps, 11 runs (138 to 152 atoms): 71 to 320 s each on 16 vCPUs (AMD EPYC, Intel Xeon).", "r²SCAN+rVV10 single point in our DFT code, with a search for lower electronic states, 14 runs (138 to 152 atoms): 74 to 522 s each on 16 vCPUs (AMD EPYC, Intel Xeon).", "r²SCAN+rVV10 relaxation of a molecule in our DFT code, with the learned potential PET-MAD choosing the steps, 2 runs (3 to 14 atoms): 38 to 95 s each on 8 vCPUs (AMD EPYC, Intel Xeon).", "r²SCAN+rVV10 single point of a molecule in our DFT code, with a search for lower electronic states, 2 runs (3 to 14 atoms): 66 to 69 s each on 8 vCPUs (AMD EPYC, Intel Xeon).", "r²SCAN+rVV10 search for saddles and their ends in our DFT code, with the learned potential PET-MAD choosing the steps (152 atoms): 3,881 s on 16 vCPUs (Intel Xeon).", "search for the lowest product with the learned potential PET-MAD and D3(BJ) (152 atoms): 891 s on 16 vCPUs (AMD EPYC).", "rev-vdW-DF2 single point in our DFT code, with a search for lower electronic states, 2 runs (138 to 149 atoms): 63 to 68 s each on 16 vCPUs (AMD EPYC).", "RPBE single point in our DFT code, with a search for lower electronic states, 2 runs (138 to 149 atoms): 53 to 186 s each on 16 vCPUs (AMD EPYC, Intel Xeon).", "HSE06-D3(BJ) single point in our DFT code, with a search for lower electronic states (149 atoms): 576 s on 16 vCPUs (Intel Xeon).", "rev-vdW-DF2 single point of a molecule in our DFT code, with a search for lower electronic states, 2 runs (3 to 14 atoms): 32 to 34 s each on 8 vCPUs (AMD EPYC, Intel Xeon).", "RPBE single point of a molecule in our DFT code, with a search for lower electronic states, 2 runs (3 to 14 atoms): 19 s each on 8 vCPUs (AMD EPYC, Intel Xeon).", "HSE06-D3(BJ) single point of a molecule in our DFT code, with a search for lower electronic states, 2 runs (3 to 14 atoms): 36 to 44 s each on 8 vCPUs (AMD EPYC, Intel Xeon).", "HSE06-D3(BJ) single point in our DFT code, with a search for lower electronic states (138 atoms): 20 s on one H200.", "rev-vdW-DF2 single points on 4 structures in our DFT code, with a search for lower electronic states (152 atoms): 313 s on 16 vCPUs (AMD EPYC).", "RPBE single points on 4 structures in our DFT code, with a search for lower electronic states (152 atoms): 325 s on 16 vCPUs (Intel Xeon).", "HSE06-D3(BJ) single points on 4 structures in our DFT code, with a search for lower electronic states (152 atoms): 3,744 s on 16 vCPUs (Intel Xeon).", "r²SCAN+rVV10 force constants by finite differences in our DFT code, 5 runs (138 to 152 atoms): 1,092 to 2,950 s each on 16 vCPUs (AMD EPYC, Intel Xeon).", "r²SCAN+rVV10 force constants by finite differences in our DFT code, 2 runs (3 to 14 atoms): 103 to 127 s each on 8 vCPUs (AMD EPYC, Intel Xeon)."]}